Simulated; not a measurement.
{"material": "amorphous Si₀.₈Hf₀.₂O₁.₂₂N₀.₅₂ on GaN", "family": "amorphous insulators on GaN and silicon carbide", "design": {"channel": "GaN", "host": "Si", "guest": "Hf", "share": 0.2, "nitrogen": 0.3}, "what": "one cell of amorphous Si₀.₈Hf₀.₂O₁.₂₂N₀.₅₂", "formula": "Hf8N22O51Si34", "method": "Quenched from the melt with the learned potential PET-MAD, which also gave the vibrations, and relaxed with its cell in r²SCAN (our DFT code). The gap with vibrations is from one snapshot, so its difference from the gap at rest is noisy. A gap is at Γ. It passes over one filled level for every 20 anions, and up to as many empty ones that are spread over fewer than ten atoms. The optical permittivity is from r²SCAN in VASP.", "check_against_measurements": {"summary": "Barriers for holes were compared with 18 photoemission values from three groups, mostly of simple oxides on GaN. A change of insulator within one group's values was 0.63 eV off, against 1.03 eV for predicting no change, but among the metal oxides alone it was hardly better than predicting no change. Barriers for electrons failed the same check (1.6 eV off, no better than no change), and oxynitrides, the interface's own dipole and the other properties are unchecked.", "properties": {"barrier for holes": {"bar": "missed, with an error in a change of 0.63 eV, where 0.5 was allowed and predicting no change gives 1.03", "least_change_taken_as_resolved": "0.65 eV"}}, "failed": {"barrier for electrons": "an error in a change of 1.63 eV, against a bar of 0.50 and 1.60 for predicting no change"}}, "known_limit": "Against 12 measured cases on GaN and SiC, ten of this method's conduction edges were within about 0.8 eV, as often high as low. MgO's was about 3 eV too low, and that of an oxide of Al and Ti 1.5 eV too high. So a change in the barrier for electrons between insulators was no better than predicting none.", "caveats": ["By our own rule, a cell is partly crystallised if its cations' strongest Bragg peak is over half a perfect crystal's. Glassy ones have 0.15 to 0.4 of it, and some lie between.", "The hybrid's gaps of these glasses can miss those of real films by about 2 eV either way. Silica's is 9.9 eV against a measured 8.9 (Afanas'ev and Stesmans, 2000), and MgO's barriers on GaN are 2.3 eV for holes and 0.1 for electrons, against a measured 1.2 and 2.8 (Supardan and colleagues, 2019)."], "quench_ps": 13.8, "partly_crystallised": false, "density_g_cm3": 3.559, "optical_permittivity_zz": 2.83, "gap_ev": {"r2scan": 4.551, "hse06": 5.539, "dielectric_dependent_pbe0": 7.238, "dielectric_dependent_pbe0_with_vibrations": 6.219}, "cations": {"Hf": {"anions_around": 5.25, "median_bond_angstrom": 2.094}, "Si": {"anions_around": 4.0, "median_bond_angstrom": 1.659}}, "largest_force_left_ev_angstrom": 0.021, "structure_from_learned_potential": {"lattice_angstrom": [[11.795, 0.0, 0.0], [0.0, 11.795, 0.0], [0.0, 0.0, 11.795]], "sites_fractional": [["N", 0.1946, 0.728, 0.3271], ["O", 0.7785, 0.2668, 0.19], ["O", 0.5747, 0.6441, 0.8148], ["N", 0.4216, 0.3466, 0.2517], ["Si", 0.791, 0.264, 0.0538], ["Si", 0.5595, 0.6829, 0.3355], ["Hf", 0.1271, 0.7882, 0.8812], ["Si", 0.4977, 0.5623, 0.7389], ["N", 0.2973, 0.1446, 0.1456], ["O", 0.7283, 0.4734, 0.5558], ["O", 0.0213, 0.4059, 0.4667], ["Si", 0.2613, 0.0045, 0.1047], ["O", 0.3722, 0.6252, 0.7301], ["O", 0.7576, 0.149, 0.9829], ["Hf", 0.694, 0.1276, 0.8282], ["Si", 0.7687, 0.2096, 0.3137], ["Hf", 0.1862, 0.5652, 0.7486], ["O", 0.1167, 0.6083, 0.5285], ["O", 0.9053, 0.4957, 0.6882], ["Si", 0.579, 0.6674, 0.0957], ["O", 0.0216, 0.1934, 0.4104], ["Si", 0.9544, 0.2849, 0.4883], ["O", 0.1116, 0.9371, 0.8078], ["Si", 0.531, 0.2936, 0.7534], ["O", 0.4055, 0.1701, 0.3568], ["N", 0.5698, 0.2394, 0.8809], ["Si", 0.8401, 0.5595, 0.59], ["O", 0.7094, 0.3688, 0.0124], ["O", 0.5114, 0.3531, 0.475], ["O", 0.989, 0.3668, 0.8432], ["N", 0.3343, 0.238, 0.9183], ["O", 0.5946, 0.0077, 0.7672], ["O", 0.5464, 0.9997, 0.4628], ["Si", 0.0213, 0.2719, 0.9368], ["O", 0.1166, 0.4355, 0.6747], ["N", 0.5153, 0.4325, 0.7927], ["N", 0.5102, 0.8495, 0.9019], ["O", 0.4331, 0.8489, 0.6923], ["O", 0.9082, 0.5899, 0.4772], ["Si", 0.1563, 0.1861, 0.4078], ["Si", 0.4018, 0.8224, 0.9968], ["Si", 0.3416, 0.16, 0.7978], ["O", 0.2801, 0.0034, 0.5859], ["Si", 0.9843, 0.9281, 0.5727], ["N", 0.187, 0.0573, 0.9912], ["O", 0.899, 0.8501, 0.6549], ["O", 0.3743, 0.4198, 0.0322], ["N", 0.3379, 0.886, 0.3546], ["Si", 0.7673, 0.8065, 0.6609], ["O", 0.7207, 0.8079, 0.7931], ["Si", 0.1351, 0.6425, 0.2309], ["Si", 0.5027, 0.2812, 0.3572], ["Si", 0.3264, 0.2343, 0.2546], ["O", 0.2005, 0.0611, 0.371], ["N", 0.0211, 0.8974, 0.995], ["O", 0.3842, 0.0308, 0.8221], ["O", 0.0496, 0.5615, 0.3065], ["O", 0.6649, 0.7107, 0.998], ["Si", 0.3308, 0.7426, 0.3739], ["Hf", 0.1439, 0.896, 0.3502], ["O", 0.2162, 0.1498, 0.7449], ["Si", 0.0377, 0.8635, 0.1338], ["O", 0.5307, 0.5746, 0.6056], ["Si", 0.8649, 0.9615, 0.3365], ["O", 0.8254, 0.086, 0.2935], ["O", 0.23, 0.559, 0.1733], ["N", 0.7483, 0.6694, 0.61], ["O", 0.6312, 0.5867, 0.4045], ["Si", 0.6397, 0.9004, 0.4534], ["O", 0.9111, 0.9748, 0.4663], ["N", 0.1522, 0.3048, 0.0007], ["N", 0.4231, 0.6446, 0.3118], ["Si", 0.2756, 0.3704, 0.945], ["Si", 0.3423, 0.75, 0.6612], ["O", 0.5655, 0.7865, 0.425], ["O", 0.3744, 0.933, 0.0752], ["Hf", 0.3783, 0.0152, 0.4471], ["O", 0.2108, 0.2751, 0.3182], ["N", 0.041, 0.0496, 0.6341], ["O", 0.6399, 0.2527, 0.6736], ["O", 0.0694, 0.7242, 0.1364], ["Si", 0.1669, 0.7376, 0.5547], ["Hf", 0.5507, 0.3856, 0.9656], ["Si", 0.0709, 0.0142, 0.9149], ["Hf", 0.3886, 0.5114, 0.188], ["Si", 0.6215, 0.7577, 0.875], ["Si", 0.238, 0.1872, 0.0166], ["N", 0.0866, 0.847, 0.5118], ["N", 0.9592, 0.2686, 0.6376], ["N", 0.3127, 0.7296, 0.5216], ["Si", 0.4799, 0.9386, 0.7906], ["Si", 0.9597, 0.1404, 0.7176], ["O", 0.4517, 0.72, 0.0749], ["N", 0.9737, 0.9023, 0.2583], ["Si", 0.9945, 0.3895, 0.709], ["N", 0.2002, 0.7453, 0.7001], ["N", 0.8236, 0.2782, 0.4328], ["O", 0.0786, 0.6296, 0.853], ["O", 0.2643, 0.4658, 0.8535], ["N", 0.0115, 0.142, 0.8623], ["Hf", 0.672, 0.308, 0.5141], ["O", 0.9259, 0.2829, 0.0336], ["O", 0.6921, 0.8861, 0.58], ["O", 0.7399, 0.8999, 0.3582], ["O", 0.8285, 0.1035, 0.7289], ["Si", 0.1826, 0.0917, 0.6254], ["O", 0.627, 0.7059, 0.2175], ["O", 0.5466, 0.5325, 0.0978], ["Si", 0.0313, 0.54, 0.4399], ["Si", 0.6464, 0.5904, 0.5394], ["O", 0.1701, 0.923, 0.1701], ["O", 0.1995, 0.1998, 0.5368], ["O", 0.4195, 0.228, 0.7051], ["O", 0.2833, 0.7836, 0.9401], ["N", 0.632, 0.2245, 0.3579]]}, "structure_after_r2scan": {"lattice_angstrom": [[11.869, -0.007, 0.092], [-0.007, 11.721, -0.219], [0.092, -0.219, 11.765]], "sites_fractional": [["N", 0.1976, 0.7261, 0.323], ["O", 0.7799, 0.2617, 0.1885], ["O", 0.5762, 0.6439, 0.8157], ["N", 0.4233, 0.3472, 0.2537], ["Si", 0.7918, 0.2698, 0.0526], ["Si", 0.5616, 0.6821, 0.3379], ["Hf", 0.1279, 0.7879, 0.8819], ["Si", 0.5001, 0.5637, 0.734], ["N", 0.2888, 0.1503, 0.1472], ["O", 0.7272, 0.4728, 0.5535], ["O", 0.0195, 0.4013, 0.4628], ["Si", 0.2538, 0.0091, 0.1058], ["O", 0.3737, 0.6234, 0.7283], ["O", 0.7588, 0.156, 0.9754], ["Hf", 0.6917, 0.1294, 0.8232], ["Si", 0.7692, 0.2046, 0.3106], ["Hf", 0.1922, 0.5606, 0.7502], ["O", 0.1137, 0.605, 0.5221], ["O", 0.9038, 0.4984, 0.6871], ["Si", 0.5762, 0.6784, 0.0982], ["O", 0.0239, 0.1866, 0.4115], ["Si", 0.9528, 0.2806, 0.488], ["O", 0.1039, 0.9342, 0.8077], ["Si", 0.5295, 0.2913, 0.7515], ["O", 0.4081, 0.1692, 0.3531], ["N", 0.5702, 0.2469, 0.8799], ["Si", 0.8395, 0.5587, 0.5885], ["O", 0.7105, 0.3754, 0.0169], ["O", 0.5136, 0.351, 0.4774], ["O", 0.9901, 0.3717, 0.8435], ["N", 0.3334, 0.2335, 0.9211], ["O", 0.5905, 0.0079, 0.766], ["O", 0.5463, 0.0002, 0.4672], ["Si", 0.0215, 0.279, 0.9374], ["O", 0.1147, 0.4371, 0.6722], ["N", 0.5186, 0.4337, 0.7838], ["N", 0.5071, 0.8521, 0.9011], ["O", 0.4341, 0.8437, 0.6892], ["O", 0.9061, 0.5848, 0.4733], ["Si", 0.1582, 0.1856, 0.4128], ["Si", 0.3998, 0.828, 0.9978], ["Si", 0.34, 0.156, 0.7983], ["O", 0.2811, 0.0034, 0.5851], ["Si", 0.9843, 0.9266, 0.5737], ["N", 0.1782, 0.0596, 0.9948], ["O", 0.8983, 0.8516, 0.6565], ["O", 0.3816, 0.4206, 0.0275], ["N", 0.3396, 0.8838, 0.3571], ["Si", 0.7671, 0.8097, 0.662], ["O", 0.7199, 0.8117, 0.7953], ["Si", 0.1365, 0.6381, 0.2277], ["Si", 0.5052, 0.2807, 0.3553], ["Si", 0.3266, 0.2367, 0.2586], ["O", 0.2047, 0.0602, 0.3718], ["N", 0.0203, 0.8957, 0.9979], ["O", 0.3784, 0.0259, 0.8201], ["O", 0.0502, 0.5568, 0.3012], ["O", 0.6621, 0.7202, 0.9997], ["Si", 0.3313, 0.7399, 0.3735], ["Hf", 0.1453, 0.8937, 0.3516], ["O", 0.2148, 0.1498, 0.7482], ["Si", 0.0374, 0.8596, 0.1347], ["O", 0.5326, 0.5801, 0.6008], ["Si", 0.8649, 0.9577, 0.3401], ["O", 0.8265, 0.0796, 0.2918], ["O", 0.2331, 0.5533, 0.1703], ["N", 0.7493, 0.6712, 0.6084], ["O", 0.6355, 0.5841, 0.3988], ["Si", 0.6397, 0.9003, 0.4596], ["O", 0.9112, 0.9736, 0.4696], ["N", 0.1524, 0.3108, 0.9998], ["N", 0.4269, 0.6421, 0.3115], ["Si", 0.2795, 0.3693, 0.9439], ["Si", 0.3414, 0.7454, 0.6584], ["O", 0.5674, 0.7829, 0.4354], ["O", 0.3699, 0.9421, 0.0752], ["Hf", 0.3801, 0.0177, 0.4465], ["O", 0.2145, 0.2781, 0.3301], ["N", 0.042, 0.0496, 0.6347], ["O", 0.6394, 0.2455, 0.6718], ["O", 0.0729, 0.7199, 0.1347], ["Si", 0.1653, 0.7333, 0.5547], ["Hf", 0.5576, 0.3987, 0.9602], ["Si", 0.0646, 0.0145, 0.9168], ["Hf", 0.3908, 0.509, 0.1881], ["Si", 0.6202, 0.7616, 0.8763], ["Si", 0.2329, 0.19, 0.0177], ["N", 0.0872, 0.8436, 0.5124], ["N", 0.9572, 0.2689, 0.638], ["N", 0.31, 0.7241, 0.5194], ["Si", 0.4778, 0.9364, 0.7892], ["Si", 0.9591, 0.1418, 0.7191], ["O", 0.4509, 0.7316, 0.0784], ["N", 0.9748, 0.8963, 0.2626], ["Si", 0.993, 0.3927, 0.7092], ["N", 0.2002, 0.7406, 0.7006], ["N", 0.8233, 0.272, 0.4327], ["O", 0.085, 0.6256, 0.8569], ["O", 0.2704, 0.4585, 0.8486], ["N", 0.009, 0.1446, 0.8643], ["Hf", 0.672, 0.3045, 0.5149], ["O", 0.9256, 0.2943, 0.0347], ["O", 0.6926, 0.89, 0.5853], ["O", 0.7398, 0.898, 0.3634], ["O", 0.8291, 0.1022, 0.7275], ["Si", 0.1821, 0.0911, 0.6271], ["O", 0.6259, 0.7153, 0.2206], ["O", 0.5456, 0.5419, 0.0974], ["Si", 0.0292, 0.5352, 0.4345], ["Si", 0.649, 0.5923, 0.5346], ["O", 0.168, 0.923, 0.1712], ["O", 0.1985, 0.2006, 0.5425], ["O", 0.4196, 0.2213, 0.7057], ["O", 0.2829, 0.7856, 0.9408], ["N", 0.6329, 0.2222, 0.354]]}, "run_times": ["r²SCAN and HSE06 on the channel's crystal in our DFT code (4 atoms): 11 s on 16 vCPUs (Intel Xeon).", "melt, quench and vibrations of the glass with PET-MAD, 6 runs (115 atoms): 1,674 to 1,772 s each on 4 vCPUs (AMD EPYC).", "r²SCAN relaxation of the glass in our DFT code, 6 runs (115 atoms): 163 to 928 s each on 16 vCPUs (AMD EPYC, Intel Xeon).", "levels of the glass in our DFT code, once with HSE06 and twice with dielectric-dependent PBE0, 6 runs (115 atoms): 235 to 730 s each on 16 vCPUs (AMD EPYC, Intel Xeon).", "melt and quench of the insulator on the channel with PET-MAD, 10 runs (299 atoms): 1,340 to 2,861 s each on 16 vCPUs (AMD EPYC).", "r²SCAN relaxation of the stack in our DFT code, 10 runs (389 atoms): 364 to 1,131 s each on 16 vCPUs (AMD EPYC, Intel Xeon)."]}